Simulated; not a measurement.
{"formula": "Tl2Ra3O5Cl2", "space_group": "I4/mmm", "property": "plasma frequency and Fermi velocity", "method": {"name": "r²SCAN", "program": "The DFT code and BoltzTraP2 26.3.1", "known_error": "In our tests on 28 metals, its plasma frequencies missed the measured ones by 13% in the median and were mostly too high, most of all in the magnets Fe and FeSn, at 1.7 and 2.6 times the measured."}, "notes": ["BoltzTraP2 interpolated the bands from 218 irreducible k-points. The sums over the Fermi surface are at 300 K, without spin–orbit coupling. The plasma frequency is Drude's, unscreened. All electrons are taken to have one mean free path λ, which isn't calculated. Correlations that make electrons heavier are left out.", "The remaining notes are on the crystal's structure and ground state.", "Nearly all the compounds of Ra from which the hull is built are copies of like elements' compounds, so a missing competing phase is likelier than usual."], "caution": "Some of these results are doubtful; see the notes after them.", "values": {"plasma_frequency_eV": 1.27, "rms_fermi_velocity_1e5_m_per_s": 4.12, "resistivity_times_mean_free_path_1e-16_ohm_m2": 150, "lowest_plasma_frequency_eV": 0.2, "highest_plasma_frequency_eV": 1.54, "resistivity_times_mean_free_path_along_best_axis_1e-16_ohm_m2": 100, "resistivity_times_mean_free_path_along_worst_axis_1e-16_ohm_m2": null}, "structure": {"cell": {"a": 4.416, "c": 25.982}, "sites": [["Tl", "4e", 0, 0, 0.4166], ["Ra", "2a", 0, 0, 0], ["Ra", "4e", 0, 0, 0.1619], ["O", "2b", 0, 0, 0.5], ["O", "8g", 0, 0.5, 0.0942], ["Cl", "4e", 0, 0, 0.2938]], "relaxed_in": "r²SCAN", "starting_structure": "a calculated one, made by putting other elements into a structure from the Materials Project or the Crystallography Open Database, with its cell estimated from like compounds, by learned potentials and a fit to DFT's volumes"}, "ground_state": {"method": "r²SCAN", "program": "dft", "energy_above_hull_meV_per_atom": 0, "magnetic_order": "none"}, "notes_on_the_results": {"notes": ["The plasma frequency is 1.54 eV in the ab plane and 0.20 along c, with a root mean square of 1.27. On their own k-mesh, these sums have 0.076 states per eV and atom at the Fermi level.", "The resistivity times λ is 100 × 10⁻¹⁶ Ω m² in the ab plane and 9200 along c, with a harmonic mean of 150. A product of over 999 isn't given as a value, since it is only rough, and the k-mesh's noise can make it far too low.", "In this method it has few carriers, whose number rests on a slight overlap of the bands, so these figures are only rough."]}, "run_times": {"this_property": ["r²SCAN single point with band energies (12 atoms, 243 k-points, bands at 40 k-points): 19 s on 4 vCPUs (AMD EPYC).", "r²SCAN single point with band energies, 4 runs (12 atoms, 243 k-points): from 17 s (bands at 108 k-points) to 29 s (bands at 320 k-points) on 16 vCPUs (Intel Xeon), summing to 97 s.", "BoltzTraP2, band interpolation and Boltzmann transport, 3 runs (12 atoms, 3 bands): from 2 s (218 irreducible k-points) to 4 s (108 irreducible k-points) on 4 vCPUs (AMD EPYC), summing to 10 s.", "Together these used 28 vCPU-minutes."]}}